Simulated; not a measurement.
{"formula": "Sc4CoGa12", "space_group": "Im-3m", "property": "plasma frequency and Fermi velocity", "method": {"name": "r²SCAN", "program": "The DFT code and BoltzTraP2 26.3.1", "known_error": "In our tests on 28 metals, its plasma frequencies missed the measured ones by 13% in the median and were mostly too high, most of all in the magnets Fe and FeSn, at 1.7 and 2.6 times the measured."}, "notes": ["BoltzTraP2 interpolated the bands from 195 irreducible k-points. The sums over the Fermi surface are at 300 K, without spin–orbit coupling. The plasma frequency is Drude's, unscreened. All electrons are taken to have one mean free path λ, which isn't calculated. Correlations that make electrons heavier are left out.", "The remaining notes are on the crystal's structure and ground state.", "r²SCAN puts the magnetic metals Cr, Fe and Co too low in energy beside many of their compounds, so one that has been made can seem unstable, most of all where that element is among its competing phases."], "values": {"plasma_frequency_eV": 3.74, "rms_fermi_velocity_1e5_m_per_s": 6.11, "resistivity_times_mean_free_path_1e-16_ohm_m2": 22.5}, "structure": {"cell": {"a": 8.238}, "sites": [["Sc", "8c", 0.25, 0.25, 0.25], ["Co", "2a", 0, 0, 0], ["Ga", "12d", 0.25, 0, 0.5], ["Ga", "12e", 0.2826, 0, 0]], "relaxed_in": "r²SCAN", "starting_structure": "a calculated one from the Alexandria database"}, "ground_state": {"method": "r²SCAN", "program": "dft", "energy_above_hull_meV_per_atom": 15, "magnetic_order": "none"}, "notes_on_the_results": {"notes": ["On their own k-mesh, these sums have 0.24 states per eV and atom at the Fermi level."]}, "run_times": {"this_property": ["r²SCAN single point with band energies (17 atoms, 6×6×6 k-mesh, bands at 20 k-points): 21 s on 4 vCPUs (AMD EPYC).", "r²SCAN single point with band energies, 6 runs (17 atoms, 6×6×6 k-mesh): from 7 s (bands at 35 k-points) to 39 s (bands at 320 k-points) on 16 vCPUs (AMD EPYC), summing to 2.5 min.", "BoltzTraP2, band interpolation and Boltzmann transport, 4 runs (17 atoms): from 5 s (5 bands, 20 irreducible k-points) to 8 s (6 bands, 195 irreducible k-points) on 4 vCPUs (AMD EPYC), summing to 24 s.", "Together these used 43 vCPU-minutes."]}}